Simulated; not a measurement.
{"formula": "Mg4W2O9", "space_group": "C2/c", "property": "infrared spectrum", "method": {"name": "r²SCAN+U (U = 3 eV on W), from the harmonic vibrations at Γ and the Born charges, with those charges from Berry phases, and with the electronic permittivity in HSE06", "program": "dft", "known_error": "In our tests of r²SCAN on 200 measured infrared and Raman lines of 41 crystals, half of the frequencies were within 1.6% and nine in ten within 7%, soft ones worst, but no intensity was compared with a measurement; none of those tests was on a magnet."}, "notes": ["In our tests HSE06's electronic permittivity was 5% below the measured one in MnO, and 7 to 25% below PBEsol+U's in four oxides.", "By symmetry, the optical modes are 22Ag + 23Bg, seen in Raman spectra alone; and 21Au + 21Bu, seen in infrared spectra alone.", "Only a few kinds of bond are examined in naming a mode's motion, so it may also stretch others.", "The lines are at their harmonic, transverse frequencies. Stability away from Γ wasn't calculated. Intensities are areas, averaged over directions and for a mole of the formula as it's written. A relative one has the largest as 100, and is null where symmetry forbids the line. Brackets give the direction of the field that is absorbed. Only the main shares of the kinetic energy are given.", "The values leave out spin–orbit coupling.", "The remaining notes are on the crystal's structure and ground state.", "The gap in r²SCAN+U may be too narrow, but a U on Mo or W can also open a gap in a crystal that is really a metal.", "The magnetic orders were compared without spin–orbit coupling, which is strong on W, and can change which is lowest.", "r²SCAN+U can choose the wrong magnetic order, or give one to a crystal that really has none.", "A U can give moments to a compound with one d electron that really has none, as it does the metal SrVO₃, and VO₂, whose ions really pair."], "caution": "Some of these results are doubtful; see the notes after them.", "values": {"infrared_active_lines": 42, "strongest_line_cm-1": 282, "its_intensity_km_per_mol": 1598, "total_intensity_km_per_mol": 12023, "highest_polar_longitudinal_frequency_cm-1": 859, "lines": [{"frequency_cm-1": 72, "symmetry": "Bu (⊥ b)", "relative_intensity": 0, "raman_active": false, "kinetic_energy": "W 71%, O 16%"}, {"frequency_cm-1": 76, "symmetry": "Bg", "relative_intensity": null, "raman_active": true, "kinetic_energy": "W 69%, O 19%"}, {"frequency_cm-1": 80, "symmetry": "Ag", "relative_intensity": null, "raman_active": true, "kinetic_energy": "W 66%, O 22%"}, {"frequency_cm-1": 87, "symmetry": "Au (∥ b)", "relative_intensity": 0, "raman_active": false, "kinetic_energy": "W 55%, O 28%, Mg 16%"}, {"frequency_cm-1": 105, "symmetry": "Bg", "relative_intensity": null, "raman_active": true, "kinetic_energy": "W 86%"}, {"frequency_cm-1": 119, "symmetry": "Bg", "relative_intensity": null, "raman_active": true, "kinetic_energy": "W 89%"}, {"frequency_cm-1": 138, "symmetry": "Ag", "relative_intensity": null, "raman_active": true, "kinetic_energy": "W 82%"}, {"frequency_cm-1": 181, "symmetry": "Au (∥ b)", "relative_intensity": 0, "raman_active": false, "kinetic_energy": "W 55%, O 31%"}, {"frequency_cm-1": 187, "symmetry": "Bu (⊥ b)", "relative_intensity": 1, "raman_active": false, "kinetic_energy": "Mg 50%, O 25%, W 25%"}, {"frequency_cm-1": 191, "symmetry": "Ag", "relative_intensity": null, "raman_active": true, "kinetic_energy": "W 45%, Mg 27%, O 27%"}, {"frequency_cm-1": 200, "symmetry": "Bu (⊥ b)", "relative_intensity": 9, "raman_active": false, "kinetic_energy": "O 56%, Mg 24%, W 20%"}, {"frequency_cm-1": 201, "symmetry": "Ag", "relative_intensity": null, "raman_active": true, "kinetic_energy": "O 61%, W 29%"}, {"frequency_cm-1": 205, "symmetry": "Au (∥ b)", "relative_intensity": 0, "raman_active": false, "kinetic_energy": "O 43%, W 32%, Mg 25%"}, {"frequency_cm-1": 209, "symmetry": "Bg", "relative_intensity": null, "raman_active": true, "kinetic_energy": "O 74%, Mg 25%"}, {"frequency_cm-1": 210, "symmetry": "Au (∥ b)", "relative_intensity": 0, "raman_active": false, "kinetic_energy": "Mg 60%, O 30%"}, {"frequency_cm-1": 222, "symmetry": "Bu (⊥ b)", "relative_intensity": 1, "raman_active": false, "kinetic_energy": "Mg 63%, O 31%"}, {"frequency_cm-1": 228, "symmetry": "Bg", "relative_intensity": null, "raman_active": true, "kinetic_energy": "Mg 64%, O 33%"}, {"frequency_cm-1": 242, "symmetry": "Ag", "relative_intensity": null, "raman_active": true, "kinetic_energy": "Mg 57%, O 22%, W 21%"}, {"frequency_cm-1": 244, "symmetry": "Au (∥ b)", "relative_intensity": 1, "raman_active": false, "kinetic_energy": "Mg 48%, W 29%, O 23%"}, {"frequency_cm-1": 264, "symmetry": "Bg", "relative_intensity": null, "raman_active": true, "kinetic_energy": "O 61%, Mg 37%"}, {"frequency_cm-1": 266, "symmetry": "Ag", "relative_intensity": null, "raman_active": true, "kinetic_energy": "O 73%, Mg 26%"}, {"frequency_cm-1": 270, "symmetry": "Bg", "relative_intensity": null, "raman_active": true, "kinetic_energy": "Mg 61%, O 38%"}, {"frequency_cm-1": 282, "symmetry": "Bu (⊥ b)", "relative_intensity": 100, "raman_active": false, "kinetic_energy": "O 76%, Mg 21%"}, {"frequency_cm-1": 293, "symmetry": "Au (∥ b)", "relative_intensity": 4, "raman_active": false, "kinetic_energy": "Mg 50%, O 48%"}, {"frequency_cm-1": 299, "symmetry": "Bu (⊥ b)", "relative_intensity": 13, "raman_active": false, "kinetic_energy": "Mg 53%, O 44%"}, {"frequency_cm-1": 300, "symmetry": "Ag", "relative_intensity": null, "raman_active": true, "kinetic_energy": "Mg 56%, O 30%"}, {"frequency_cm-1": 300, "symmetry": "Bg", "relative_intensity": null, "raman_active": true, "kinetic_energy": "O 67%, Mg 33%"}, {"frequency_cm-1": 304, "symmetry": "Ag", "relative_intensity": null, "raman_active": true, "kinetic_energy": "O 62%, Mg 31%"}, {"frequency_cm-1": 305, "symmetry": "Au (∥ b)", "relative_intensity": 35, "raman_active": false, "kinetic_energy": "O 52%, Mg 44%"}, {"frequency_cm-1": 312, "symmetry": "Bu (⊥ b)", "relative_intensity": 52, "raman_active": false, "kinetic_energy": "O 56%, Mg 42%"}, {"frequency_cm-1": 314, "symmetry": "Bg", "relative_intensity": null, "raman_active": true, "kinetic_energy": "O 50%, Mg 47%"}, {"frequency_cm-1": 315, "symmetry": "Au (∥ b)", "relative_intensity": 4, "raman_active": false, "kinetic_energy": "O 41%, Mg 38%, W 21%"}, {"frequency_cm-1": 317, "symmetry": "Ag", "relative_intensity": null, "raman_active": true, "kinetic_energy": "Mg 62%, O 35%"}, {"frequency_cm-1": 320, "symmetry": "Bg", "relative_intensity": null, "raman_active": true, "kinetic_energy": "Mg 64%, O 24%"}, {"frequency_cm-1": 326, "symmetry": "Ag", "relative_intensity": null, "raman_active": true, "kinetic_energy": "Mg 56%, O 39%"}, {"frequency_cm-1": 329, "symmetry": "Bu (⊥ b)", "relative_intensity": 6, "raman_active": false, "kinetic_energy": "O 72%, Mg 25%"}, {"frequency_cm-1": 334, "symmetry": "Au (∥ b)", "relative_intensity": 0, "raman_active": false, "kinetic_energy": "O 82%, Mg 16%"}, {"frequency_cm-1": 335, "symmetry": "Bu (⊥ b)", "relative_intensity": 9, "raman_active": false, "kinetic_energy": "Mg 56%, O 40%"}, {"frequency_cm-1": 338, "symmetry": "Bu (⊥ b)", "relative_intensity": 6, "raman_active": false, "kinetic_energy": "Mg 53%, O 34%"}, {"frequency_cm-1": 342, "symmetry": "Bg", "relative_intensity": null, "raman_active": true, "kinetic_energy": "O 62%, Mg 33%"}, {"frequency_cm-1": 353, "symmetry": "Ag", "relative_intensity": null, "raman_active": true, "kinetic_energy": "Mg 54%, O 43%"}, {"frequency_cm-1": 360, "symmetry": "Au (∥ b)", "relative_intensity": 0, "raman_active": false, "kinetic_energy": "Mg 72%, O 22%"}, {"frequency_cm-1": 364, "symmetry": "Bu (⊥ b)", "relative_intensity": 0, "raman_active": false, "kinetic_energy": "Mg 76%, O 20%"}, {"frequency_cm-1": 365, "symmetry": "Bg", "relative_intensity": null, "raman_active": true, "kinetic_energy": "Mg 78%, O 17%"}, {"frequency_cm-1": 370, "symmetry": "Ag", "relative_intensity": null, "raman_active": true, "kinetic_energy": "Mg 80%, O 19%"}, {"frequency_cm-1": 372, "symmetry": "Bg", "relative_intensity": null, "raman_active": true, "kinetic_energy": "O 77%, Mg 22%"}, {"frequency_cm-1": 376, "symmetry": "Au (∥ b)", "relative_intensity": 0, "raman_active": false, "kinetic_energy": "Mg 67%, O 28%"}, {"frequency_cm-1": 382, "symmetry": "Au (∥ b)", "relative_intensity": 45, "raman_active": false, "kinetic_energy": "O 62%, Mg 37%"}, {"frequency_cm-1": 383, "symmetry": "Bg", "relative_intensity": null, "raman_active": true, "kinetic_energy": "O 79%, Mg 21%"}, {"frequency_cm-1": 383, "symmetry": "Ag", "relative_intensity": null, "raman_active": true, "kinetic_energy": "O 69%, Mg 31%"}, {"frequency_cm-1": 386, "symmetry": "Bu (⊥ b)", "relative_intensity": 29, "raman_active": false, "kinetic_energy": "O 79%, Mg 21%"}, {"frequency_cm-1": 390, "symmetry": "Ag", "relative_intensity": null, "raman_active": true, "kinetic_energy": "O 76%, Mg 21%"}, {"frequency_cm-1": 405, "symmetry": "Au (∥ b)", "relative_intensity": 9, "raman_active": false, "kinetic_energy": "O 77%, Mg 22%"}, {"frequency_cm-1": 407, "symmetry": "Bu (⊥ b)", "relative_intensity": 9, "raman_active": false, "kinetic_energy": "O 84%"}, {"frequency_cm-1": 418, "symmetry": "Bg", "relative_intensity": null, "raman_active": true, "kinetic_energy": "O 59%, Mg 36%"}, {"frequency_cm-1": 429, "symmetry": "Ag", "relative_intensity": null, "raman_active": true, "kinetic_energy": "O 54%, Mg 43%"}, {"frequency_cm-1": 435, "symmetry": "Bg", "relative_intensity": null, "raman_active": true, "kinetic_energy": "O 71%, Mg 29%"}, {"frequency_cm-1": 440, "symmetry": "Au (∥ b)", "relative_intensity": 28, "raman_active": false, "kinetic_energy": "O 78%, Mg 21%"}, {"frequency_cm-1": 443, "symmetry": "Bu (⊥ b)", "relative_intensity": 27, "raman_active": false, "kinetic_energy": "O 82%, Mg 18%"}, {"frequency_cm-1": 450, "symmetry": "Bu (⊥ b)", "relative_intensity": 25, "raman_active": false, "kinetic_energy": "O 86%"}, {"frequency_cm-1": 464, "symmetry": "Ag", "relative_intensity": null, "raman_active": true, "kinetic_energy": "O 83%, Mg 17%"}, {"frequency_cm-1": 474, "symmetry": "Bg", "relative_intensity": null, "raman_active": true, "kinetic_energy": "O 91%"}, {"frequency_cm-1": 479, "symmetry": "Au (∥ b)", "relative_intensity": 44, "raman_active": false, "kinetic_energy": "O 95%", "motion": "stretches W–O"}, {"frequency_cm-1": 482, "symmetry": "Ag", "relative_intensity": null, "raman_active": true, "kinetic_energy": "O 97%", "motion": "stretches W–O"}, {"frequency_cm-1": 504, "symmetry": "Au (∥ b)", "relative_intensity": 0, "raman_active": false, "kinetic_energy": "O 71%, Mg 28%"}, {"frequency_cm-1": 510, "symmetry": "Bu (⊥ b)", "relative_intensity": 85, "raman_active": false, "kinetic_energy": "O 88%", "motion": "stretches W–O"}, {"frequency_cm-1": 515, "symmetry": "Bg", "relative_intensity": null, "raman_active": true, "kinetic_energy": "O 88%", "motion": "stretches W–O"}, {"frequency_cm-1": 566, "symmetry": "Au (∥ b)", "relative_intensity": 0, "raman_active": false, "kinetic_energy": "O 92%"}, {"frequency_cm-1": 568, "symmetry": "Ag", "relative_intensity": null, "raman_active": true, "kinetic_energy": "O 92%"}, {"frequency_cm-1": 578, "symmetry": "Bu (⊥ b)", "relative_intensity": 18, "raman_active": false, "kinetic_energy": "O 95%", "motion": "stretches W–O"}, {"frequency_cm-1": 581, "symmetry": "Bg", "relative_intensity": null, "raman_active": true, "kinetic_energy": "O 97%"}, {"frequency_cm-1": 589, "symmetry": "Bu (⊥ b)", "relative_intensity": 23, "raman_active": false, "kinetic_energy": "O 92%", "motion": "stretches W–O"}, {"frequency_cm-1": 591, "symmetry": "Au (∥ b)", "relative_intensity": 0, "raman_active": false, "kinetic_energy": "O 95%", "motion": "stretches W–O"}, {"frequency_cm-1": 600, "symmetry": "Bu (⊥ b)", "relative_intensity": 43, "raman_active": false, "kinetic_energy": "O 92%", "motion": "stretches W–O"}, {"frequency_cm-1": 613, "symmetry": "Au (∥ b)", "relative_intensity": 9, "raman_active": false, "kinetic_energy": "O 90%", "motion": "stretches W–O"}, {"frequency_cm-1": 614, "symmetry": "Ag", "relative_intensity": null, "raman_active": true, "kinetic_energy": "O 96%", "motion": "stretches W–O"}, {"frequency_cm-1": 644, "symmetry": "Ag", "relative_intensity": null, "raman_active": true, "kinetic_energy": "O 97%", "motion": "stretches W–O"}, {"frequency_cm-1": 645, "symmetry": "Bg", "relative_intensity": null, "raman_active": true, "kinetic_energy": "O 97%", "motion": "stretches W–O"}, {"frequency_cm-1": 648, "symmetry": "Bu (⊥ b)", "relative_intensity": 4, "raman_active": false, "kinetic_energy": "O 87%", "motion": "stretches W–O"}, {"frequency_cm-1": 653, "symmetry": "Au (∥ b)", "relative_intensity": 78, "raman_active": false, "kinetic_energy": "O 92%", "motion": "stretches W–O"}, {"frequency_cm-1": 672, "symmetry": "Bg", "relative_intensity": null, "raman_active": true, "kinetic_energy": "O 93%", "motion": "stretches W–O"}, {"frequency_cm-1": 685, "symmetry": "Ag", "relative_intensity": null, "raman_active": true, "kinetic_energy": "O 94%", "motion": "stretches W–O"}, {"frequency_cm-1": 686, "symmetry": "Bg", "relative_intensity": null, "raman_active": true, "kinetic_energy": "O 87%", "motion": "stretches W–O"}, {"frequency_cm-1": 774, "symmetry": "Bu (⊥ b)", "relative_intensity": 20, "raman_active": false, "kinetic_energy": "O 98%", "motion": "stretches W–O"}, {"frequency_cm-1": 814, "symmetry": "Au (∥ b)", "relative_intensity": 13, "raman_active": false, "kinetic_energy": "O 94%", "motion": "stretches W–O"}, {"frequency_cm-1": 830, "symmetry": "Bg", "relative_intensity": null, "raman_active": true, "kinetic_energy": "O 95%", "motion": "stretches W–O"}, {"frequency_cm-1": 832, "symmetry": "Ag", "relative_intensity": null, "raman_active": true, "kinetic_energy": "O 96%", "motion": "stretches W–O"}]}, "structure": {"cell": {"a": 8.996, "b": 5.123, "c": 13.932, "beta": 90.87}, "sites": [["Mg", "8f", 0.1694, 0.0043, 0.3109], ["Mg", "8f", 0.1724, 0.0027, 0.5177], ["W", "8f", 0.0031, 0.493, 0.6444], ["O", "4e", 0, 0.2174, 0.25], ["O", "8f", 0.0119, 0.1749, 0.9137], ["O", "8f", 0.1481, 0.3564, 0.751], ["O", "8f", 0.1549, 0.301, 0.4165], ["O", "8f", 0.1741, 0.3466, 0.0857]], "relaxed_in": "r²SCAN+U (U = 3 eV on W)", "starting_structure": "a calculated one from the Alexandria database"}, "ground_state": {"method": "r²SCAN+U", "program": "dft", "energy_above_hull_meV_per_atom": 64, "magnetic_order": "ferromagnetic", "kind_of_order_is_decided_in_this_method": false}, "notes_on_the_results": {"notes": ["The second strongest line, at 510 cm⁻¹, is 85% as strong as the strongest, so a small error could make them change places.", "The Born charges, as means over directions and each element's atoms, are 2.29 for Mg, 4.90 for W and −2.11 for O. A line's dipole needn't follow from the mean Born charges, since their principal values run from 1.50 to 2.78 for Mg and from −3.67 to −1.21 for O.", "The remaining notes are on the crystal's structure and ground state.", "The lowest calculated mixture of competing phases rests on the fitted energy of W, with which that metal's compounds are usually off by 0.1 eV for each of its atoms, and seldom by over 0.3. Alloys and other metal-rich compounds of W are left out in r²SCAN+U, and one of them might lower the mixture.", "The magnetic order is undecided, since the lowest states are too close to rank with confidence.", "The gap depends on the order: in r²SCAN+U and on the same k-points, another state, with opposed spins and no net moment, has a gap that is 0.08 eV wider.", "A U works against bonds between atoms of Mo or W, and favours moments in their place. In this crystal, atoms of Mo or W have moments, and their polyhedra share edges or faces. Not all such neighbours really bond. But if these do, their moments, their couplings and the gap may be false, and a form with shorter bonds may be more stable. An oxide may also seem much more stable than it is: of 36 with such moments, the U lowered the energy above the hull in 28, and by over 100 meV per atom in 11."]}, "run_times": {"this_property": ["r²SCAN+U finite-difference Γ-point phonons with their ground state (30 atoms, 48 k-points, spin-polarised): 27 min on 16 vCPUs (AMD EPYC).", "r²SCAN+U single point with Berry-phase polarisation, 46 runs (30 atoms, 108 k-points, spin-polarised): 21 to 84 s each on 16 vCPUs (AMD EPYC), summing to 45 min.", "HSE06 single point (30 atoms, 16 k-points, spin-polarised): 3.2 min on 16 vCPUs (AMD EPYC).", "HSE06 DFPT permittivity and Born charges with their ground state (30 atoms, 16 k-points, further k-points of its own for the field's response, spin-polarised): 6.5 min on 32 vCPUs (AMD EPYC).", "Together these used 24 vCPU-hours."]}}